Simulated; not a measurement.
{"formula": "NbVIrPt", "space_group": "Pmmm", "property": "magnetic ordering temperature, exchange couplings and magnons", "method": {"name": "r²SCAN linear response, with a classical Monte Carlo", "program": "The DFT code and UppASD 6.0.2"}, "notes": ["The spins are turned slightly, with all the electrons free to relax, and the energy is mapped on E = −Σ J e·e over pairs of unit vectors, so a positive J favours parallel spins.", "The model leaves out anisotropy, which can hold a collinear order against a small gain.", "The Curie–Weiss temperature is much rougher than an ordering temperature, and can have the wrong sign where couplings compete.", "A coupling's neighbours are the number of such pairs that an atom of its first site has, on average.", "The values leave out spin–orbit coupling."], "caution": "Some of these results are doubtful; see the notes after them.", "structure": {"cell": {"a": 3.896, "b": 3.889, "c": 3.975}, "sites": [["Nb", "1a", 0, 0, 0], ["V", "1d", 0.5, 0, 0.5], ["Ir", "1f", 0.5, 0.5, 0], ["Pt", "1g", 0, 0.5, 0.5]], "relaxed_in": "r²SCAN", "starting_structure": "a calculated one from the Alexandria database"}, "values": {"neel_temperature_K": null, "mean_field_temperature_K": null, "curie_weiss_temperature_K": -291, "model_keeps_the_order": false, "magnon_bandwidth_meV": null, "mean_spins_with_what_they_induce_μB": {"V": 1.35}, "chief_couplings": [{"pair": "V–V", "distance_Å": 3.89, "neighbours": 2, "spins": "opposed", "J_meV": -5.0}, {"pair": "V–V", "distance_Å": 3.89, "neighbours": 2, "spins": "opposed", "J_meV": -3.4}, {"pair": "V–V", "distance_Å": 3.97, "neighbours": 2, "spins": "parallel", "J_meV": -4.6}, {"pair": "V–V", "distance_Å": 5.5, "neighbours": 4, "spins": "parallel", "J_meV": 5.4}, {"pair": "V–V", "distance_Å": 5.56, "neighbours": 4, "spins": "opposed", "J_meV": -18.8}, {"pair": "V–V", "distance_Å": 5.56, "neighbours": 4, "spins": "opposed", "J_meV": 5.0}, {"pair": "V–V", "distance_Å": 7.78, "neighbours": 2, "spins": "parallel", "J_meV": -4.4}, {"pair": "V–V", "distance_Å": 7.78, "neighbours": 2, "spins": "parallel", "J_meV": -2.2}, {"pair": "V–V", "distance_Å": 8.74, "neighbours": 4, "spins": "parallel", "J_meV": 0.7}, {"pair": "V–V", "distance_Å": 8.74, "neighbours": 4, "spins": "parallel", "J_meV": 0.2}, {"pair": "V–V", "distance_Å": 11.92, "neighbours": 2, "spins": "parallel", "J_meV": -1.0}]}, "ground_state": {"method": "r²SCAN", "program": "dft", "energy_above_hull_meV_per_atom": 35, "magnetic_order": "antiferromagnetic"}, "notes_on_the_results": {"notes": ["In this calculation it is a metal.", "All of one atom's couplings add up to: V +72.7 meV. In such a sum each counts as positive where it favours this order. The model fades them out between 12 and 24 Å, and each sum is of the faded ones, though the chief couplings are given whole. In the model, parallel spins lie 74 meV per spin above this order, with the structure held.", "Cooled in UppASD, the model ends in a spiral or canted state, 1.0 meV per spin below this order. That gain is 2.7% of the cooled state's energy. In that state the V–V pairs at 5.50 Å that are parallel in this order have a mean cosine of −0.71, and the V–V pairs at 5.56 Å that are opposed in this order have a mean cosine of −0.15.", "In a classical Monte Carlo (UppASD) the cooled state orders at 172 K, against 288 K in mean field. Since that state isn't the collinear order that was calculated, neither of its temperatures is given as a value. Couplings from small turns may not hold so far from the calculated order, so they suggest only that turning some spins would lower it.", "The response is on a k-mesh of 1,053 points, with a smearing of 0.1 eV.", "A metal's distant couplings converge slowly. In our test on 142 metals of up to 16 atoms, by the force theorem, a k-mesh 1.5 times as fine, with the couplings faded out by 36 Å, changed the mean-field temperature by a median 1%. It changed those stiffnesses and magnon speeds that we would give as values by a median 3%, and one in ten by over 14%, and it reversed the order's stability against small turns in 9 of the metals.", "The remaining notes are on the crystal's structure and ground state.", "Only some starts reach its moments, and DFT often gives such a metal moments that the real one lacks, so this one's may not be real."]}, "run_times": {"this_property": ["r²SCAN single point (8 atoms, 128 k-points, spin-polarised, light settings): 9 s on 4 vCPUs (AMD EPYC).", "r²SCAN single point with exchange couplings (8 atoms, 1,053 k-points, spin-polarised): 18 min on 16 vCPUs (Intel Xeon).", "UppASD, classical Heisenberg Monte Carlo temperature scan with the model's ground state (2 spins and 948 couplings per cell, supercells of some thousands of spins): 8.0 min on 2 vCPUs (Intel Xeon).", "Together these used 5.1 vCPU-hours."]}}